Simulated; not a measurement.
{"material": "amorphous Si₀.₅Y₀.₅O₁.₂₇N₀.₃₂ on GaN", "family": "amorphous insulators on GaN and silicon carbide", "design": {"channel": "GaN", "host": "Y", "guest": "Si", "share": 0.5, "nitrogen": 0.2}, "what": "one periodic stack of amorphous Si₀.₅Y₀.₅O₁.₂₇N₀.₃₂ and GaN(0001), with two interfaces", "formula": "Ga120Y22H18N136O62Si22", "method": "Quenched from the melt with the learned potential PET-MAD, and partly relaxed in r²SCAN with the channel's inner planes held. The barriers use this stack's line-up, HSE06 edges for the channel, and dielectric-dependent PBE0 edges for the vibrating glass. The channel is two mirrored halves, whose backs are capped with hydrogen and face each other across a gap.", "check_against_measurements": {"summary": "Barriers for holes were compared with 18 photoemission values from three groups, mostly of simple oxides on GaN. A change of insulator within one group's values was 0.63 eV off, against 1.03 eV for predicting no change, but among the metal oxides alone it was hardly better than predicting no change. Barriers for electrons failed the same check (1.6 eV off, no better than no change), and oxynitrides, the interface's own dipole and the other properties are unchecked.", "properties": {"barrier for holes": {"bar": "missed, with an error in a change of 0.63 eV, where 0.5 was allowed and predicting no change gives 1.03", "least_change_taken_as_resolved": "0.65 eV"}}, "failed": {"barrier for electrons": "an error in a change of 1.63 eV, against a bar of 0.50 and 1.60 for predicting no change"}}, "known_limit": "Against 12 measured cases on GaN and SiC, ten of this method's conduction edges were within about 0.8 eV, as often high as low. MgO's was about 3 eV too low, and that of an oxide of Al and Ti 1.5 eV too high. So a change in the barrier for electrons between insulators was no better than predicting none.", "caveats": ["By our own rule, a cell is partly crystallised if its cations' strongest Bragg peak is over half a perfect crystal's. Glassy ones have 0.15 to 0.4 of it, and some lie between.", "The hybrid's gaps of these glasses can miss those of real films by about 2 eV either way. Silica's is 9.9 eV against a measured 8.9 (Afanas'ev and Stesmans, 2000), and MgO's barriers on GaN are 2.3 eV for holes and 0.1 for electrons, against a measured 1.2 and 2.8 (Supardan and colleagues, 2019)."], "against_photoemission": "This very pair wasn't compared. In the check's SiO₂ on GaN, the barrier for holes is within 0.1 eV of the median of 2 series of measurements (whose values span 1.2 eV). Nitrogen moves the valence edge, and this design may miss by another amount.", "quench_ps": 13.8, "partly_crystallised": false, "strongest_bragg_peak_of_the_cations": 0.183, "barriers_ev": {"electrons": 2.029, "holes": 0.557}, "r2scan_gap_at_one_k_point_ev": 1.868, "largest_force_left_ev_angstrom": 0.091, "structure_from_learned_potential": {"lattice_angstrom": [[9.567, 5.524, 0.0], [-9.567, 5.524, 0.0], [0.0, 0.0, 46.861]], "sites_fractional": [["Ga", 0.0055, 0.5013, 0.5984], ["Ga", 0.1985, 0.8333, 0.601], ["Ga", 0.0051, 0.9986, 0.5914], ["Ga", 0.1718, 0.3443, 0.5973], ["Ga", 0.3441, 0.6853, 0.5978], ["Ga", 0.3272, 0.1642, 0.599], ["Ga", 0.4998, 0.5019, 0.601], ["Ga", 0.672, 0.8316, 0.5996], ["Ga", 0.4932, 0.9809, 0.599], ["Ga", 0.6594, 0.3301, 0.6], ["Ga", 0.8379, 0.6617, 0.5979], ["Ga", 0.8413, 0.1613, 0.6006], ["N", 0.1654, 0.6622, 0.5827], ["N", 0.3388, 0.0086, 0.5842], ["N", 0.1665, 0.1729, 0.5845], ["N", 0.3374, 0.5096, 0.5852], ["N", 0.5186, 0.8343, 0.5816], ["N", 0.4933, 0.3314, 0.5856], ["N", 0.6743, 0.6658, 0.5864], ["N", 0.8372, 0.9967, 0.5842], ["N", 0.6671, 0.1608, 0.5896], ["N", 0.8327, 0.4934, 0.5857], ["N", 0.0088, 0.8308, 0.5869], ["N", 0.9977, 0.331, 0.5854], ["Ga", 0.1668, 0.6666, 0.5425], ["Ga", 0.3334, 0.0006, 0.5433], ["Ga", 0.1687, 0.1692, 0.5423], ["Ga", 0.3349, 0.5027, 0.5436], ["Ga", 0.5017, 0.8331, 0.5419], ["Ga", 0.4988, 0.3332, 0.5439], ["Ga", 0.6668, 0.6668, 0.544], ["Ga", 0.8311, 0.9989, 0.5425], ["Ga", 0.6661, 0.1652, 0.5449], ["Ga", 0.8334, 0.4986, 0.5435], ["Ga", 0.0014, 0.8306, 0.5434], ["Ga", 0.9993, 0.3331, 0.5435], ["N", 0.0, 0.5, 0.5297], ["N", 0.1667, 0.8333, 0.5297], ["N", 0.0, 0.0, 0.5297], ["N", 0.1667, 0.3333, 0.5297], ["N", 0.3333, 0.6667, 0.5297], ["N", 0.3333, 0.1667, 0.5297], ["N", 0.5, 0.5, 0.5297], ["N", 0.6667, 0.8333, 0.5297], ["N", 0.5, 0.0, 0.5297], ["N", 0.6667, 0.3333, 0.5297], ["N", 0.8333, 0.6667, 0.5297], ["N", 0.8333, 0.1667, 0.5297], ["Ga", 0.0, 0.5, 0.4879], ["Ga", 0.1667, 0.8333, 0.4879], ["Ga", 0.0, 0.0, 0.4879], ["Ga", 0.1667, 0.3333, 0.4879], ["Ga", 0.3333, 0.6667, 0.4879], ["Ga", 0.3333, 0.1667, 0.4879], ["Ga", 0.5, 0.5, 0.4879], ["Ga", 0.6667, 0.8333, 0.4879], ["Ga", 0.5, 0.0, 0.4879], ["Ga", 0.6667, 0.3333, 0.4879], ["Ga", 0.8333, 0.6667, 0.4879], ["Ga", 0.8333, 0.1667, 0.4879], ["N", 0.1667, 0.6667, 0.4742], ["N", 0.3333, 1.0, 0.4742], ["N", 0.1667, 0.1667, 0.4742], ["N", 0.3333, 0.5, 0.4742], ["N", 0.5, 0.8333, 0.4742], ["N", 0.5, 0.3333, 0.4742], ["N", 0.6667, 0.6667, 0.4742], ["N", 0.8333, 1.0, 0.4742], ["N", 0.6667, 0.1667, 0.4742], ["N", 0.8333, 0.5, 0.4742], ["N", 0.0, 0.8333, 0.4742], ["N", 1.0, 0.3333, 0.4742], ["Ga", 0.1667, 0.6667, 0.4325], ["Ga", 0.3333, 1.0, 0.4325], ["Ga", 0.1667, 0.1667, 0.4325], ["Ga", 0.3333, 0.5, 0.4325], ["Ga", 0.5, 0.8333, 0.4325], ["Ga", 0.5, 0.3333, 0.4325], ["Ga", 0.6667, 0.6667, 0.4325], ["Ga", 0.8333, 1.0, 0.4325], ["Ga", 0.6667, 0.1667, 0.4325], ["Ga", 0.8333, 0.5, 0.4325], ["Ga", 0.0, 0.8333, 0.4325], ["Ga", 1.0, 0.3333, 0.4325], ["N", 0.0, 0.5, 0.4188], ["N", 0.1667, 0.8333, 0.4188], ["N", 0.0, 0.0, 0.4188], ["N", 0.1667, 0.3333, 0.4188], ["N", 0.3333, 0.6667, 0.4188], ["N", 0.3333, 0.1667, 0.4188], ["N", 0.5, 0.5, 0.4188], ["N", 0.6667, 0.8333, 0.4188], ["N", 0.5, 0.0, 0.4188], ["N", 0.6667, 0.3333, 0.4188], ["N", 0.8333, 0.6667, 0.4188], ["N", 0.8333, 0.1667, 0.4188], ["Ga", 0.0, 0.5, 0.3771], ["Ga", 0.1667, 0.8333, 0.3771], ["Ga", 0.0, 0.0, 0.3771], ["Ga", 0.1667, 0.3333, 0.3771], ["Ga", 0.3333, 0.6667, 0.3771], ["Ga", 0.3333, 0.1667, 0.3771], ["Ga", 0.5, 0.5, 0.3771], ["Ga", 0.6667, 0.8333, 0.3771], ["Ga", 0.5, 0.0, 0.3771], ["Ga", 0.6667, 0.3333, 0.3771], ["Ga", 0.8333, 0.6667, 0.3771], ["Ga", 0.8333, 0.1667, 0.3771], ["N", 0.1667, 0.6667, 0.3634], ["N", 0.3333, 1.0, 0.3634], ["N", 0.1667, 0.1667, 0.3634], ["N", 0.3333, 0.5, 0.3634], ["N", 0.5, 0.8333, 0.3634], ["N", 0.5, 0.3333, 0.3634], ["N", 0.6667, 0.6667, 0.3634], ["N", 0.8333, 1.0, 0.3634], ["N", 0.6667, 0.1667, 0.3634], ["N", 0.8333, 0.5, 0.3634], ["N", 0.0, 0.8333, 0.3634], ["N", 1.0, 0.3333, 0.3634], ["H", 0.3333, 1.0, 0.3416], ["H", 0.1667, 0.1667, 0.3416], ["H", 0.3333, 0.5, 0.3416], ["H", 0.5, 0.8333, 0.3416], ["H", 0.6667, 0.6667, 0.3416], ["H", 0.6667, 0.1667, 0.3416], ["H", 0.8333, 0.5, 0.3416], ["H", 0.0, 0.8333, 0.3416], ["H", 1.0, 0.3333, 0.3416], ["Ga", 0.0006, 0.5037, 0.0015], ["Ga", 0.1618, 0.8332, 0.9976], ["Ga", 0.0041, 0.0026, 0.0012], ["Ga", 0.1703, 0.3345, 0.9998], ["Ga", 0.332, 0.6673, 0.9974], ["Ga", 0.342, 0.1654, 0.9969], ["Ga", 0.5059, 0.5006, 0.9988], ["Ga", 0.6628, 0.8317, 0.9984], ["Ga", 0.4982, 0.9956, 1.0], ["Ga", 0.668, 0.3309, 0.9991], ["Ga", 0.8368, 0.6759, 0.0037], ["Ga", 0.8336, 0.1686, 0.0086], ["N", 0.1682, 0.67, 0.0135], ["N", 0.3313, 0.9978, 0.0132], ["N", 0.1739, 0.1697, 0.0117], ["N", 0.3365, 0.5008, 0.0124], ["N", 0.4973, 0.8294, 0.0135], ["N", 0.5017, 0.3331, 0.0132], ["N", 0.6661, 0.67, 0.0143], ["N", 0.8333, 0.9995, 0.0131], ["N", 0.6659, 0.1655, 0.0153], ["N", 0.8327, 0.5022, 0.0134], ["N", 0.0033, 0.8393, 0.0156], ["N", 0.0032, 0.3345, 0.0147], ["Ga", 0.1685, 0.6689, 0.0549], ["Ga", 0.3323, 0.9997, 0.0546], ["Ga", 0.1692, 0.1676, 0.0546], ["Ga", 0.3347, 0.5013, 0.0545], ["Ga", 0.4991, 0.8324, 0.0549], ["Ga", 0.4995, 0.3331, 0.0547], ["Ga", 0.6655, 0.6667, 0.0556], ["Ga", 0.8328, 0.9972, 0.0561], ["Ga", 0.6641, 0.1664, 0.0567], ["Ga", 0.8327, 0.4996, 0.0555], ["Ga", 0.0019, 0.8341, 0.0563], ["Ga", 0.0026, 0.3354, 0.0567], ["N", 0.0, 0.5, 0.0691], ["N", 0.1667, 0.8333, 0.0691], ["N", 0.0, 0.0, 0.0691], ["N", 0.1667, 0.3333, 0.0691], ["N", 0.3333, 0.6667, 0.0691], ["N", 0.3333, 0.1667, 0.0691], ["N", 0.5, 0.5, 0.0691], ["N", 0.6667, 0.8333, 0.0691], ["N", 0.5, 0.0, 0.0691], ["N", 0.6667, 0.3333, 0.0691], ["N", 0.8333, 0.6667, 0.0691], ["N", 0.8333, 0.1667, 0.0691], ["Ga", 0.0, 0.5, 0.1108], ["Ga", 0.1667, 0.8333, 0.1108], ["Ga", 0.0, 0.0, 0.1108], ["Ga", 0.1667, 0.3333, 0.1108], ["Ga", 0.3333, 0.6667, 0.1108], ["Ga", 0.3333, 0.1667, 0.1108], ["Ga", 0.5, 0.5, 0.1108], ["Ga", 0.6667, 0.8333, 0.1108], ["Ga", 0.5, 0.0, 0.1108], ["Ga", 0.6667, 0.3333, 0.1108], ["Ga", 0.8333, 0.6667, 0.1108], ["Ga", 0.8333, 0.1667, 0.1108], ["N", 0.1667, 0.6667, 0.1245], ["N", 0.3333, 1.0, 0.1245], ["N", 0.1667, 0.1667, 0.1245], ["N", 0.3333, 0.5, 0.1245], ["N", 0.5, 0.8333, 0.1245], ["N", 0.5, 0.3333, 0.1245], ["N", 0.6667, 0.6667, 0.1245], ["N", 0.8333, 1.0, 0.1245], ["N", 0.6667, 0.1667, 0.1245], ["N", 0.8333, 0.5, 0.1245], ["N", 0.0, 0.8333, 0.1245], ["N", 1.0, 0.3333, 0.1245], ["Ga", 0.1667, 0.6667, 0.1663], ["Ga", 0.3333, 1.0, 0.1663], ["Ga", 0.1667, 0.1667, 0.1663], ["Ga", 0.3333, 0.5, 0.1663], ["Ga", 0.5, 0.8333, 0.1663], ["Ga", 0.5, 0.3333, 0.1663], ["Ga", 0.6667, 0.6667, 0.1663], ["Ga", 0.8333, 1.0, 0.1663], ["Ga", 0.6667, 0.1667, 0.1663], ["Ga", 0.8333, 0.5, 0.1663], ["Ga", 0.0, 0.8333, 0.1663], ["Ga", 1.0, 0.3333, 0.1663], ["N", 0.0, 0.5, 0.1799], ["N", 0.1667, 0.8333, 0.1799], ["N", 0.0, 0.0, 0.1799], ["N", 0.1667, 0.3333, 0.1799], ["N", 0.3333, 0.6667, 0.1799], ["N", 0.3333, 0.1667, 0.1799], ["N", 0.5, 0.5, 0.1799], ["N", 0.6667, 0.8333, 0.1799], ["N", 0.5, 0.0, 0.1799], ["N", 0.6667, 0.3333, 0.1799], ["N", 0.8333, 0.6667, 0.1799], ["N", 0.8333, 0.1667, 0.1799], ["Ga", 0.0, 0.5, 0.2217], ["Ga", 0.1667, 0.8333, 0.2217], ["Ga", 0.0, 0.0, 0.2217], ["Ga", 0.1667, 0.3333, 0.2217], ["Ga", 0.3333, 0.6667, 0.2217], ["Ga", 0.3333, 0.1667, 0.2217], ["Ga", 0.5, 0.5, 0.2217], ["Ga", 0.6667, 0.8333, 0.2217], ["Ga", 0.5, 0.0, 0.2217], ["Ga", 0.6667, 0.3333, 0.2217], ["Ga", 0.8333, 0.6667, 0.2217], ["Ga", 0.8333, 0.1667, 0.2217], ["N", 0.1667, 0.6667, 0.2354], ["N", 0.3333, 1.0, 0.2354], ["N", 0.1667, 0.1667, 0.2354], ["N", 0.3333, 0.5, 0.2354], ["N", 0.5, 0.8333, 0.2354], ["N", 0.5, 0.3333, 0.2354], ["N", 0.6667, 0.6667, 0.2354], ["N", 0.8333, 1.0, 0.2354], ["N", 0.6667, 0.1667, 0.2354], ["N", 0.8333, 0.5, 0.2354], ["N", 0.0, 0.8333, 0.2354], ["N", 1.0, 0.3333, 0.2354], ["H", 0.3333, 1.0, 0.2571], ["H", 0.1667, 0.1667, 0.2571], ["H", 0.3333, 0.5, 0.2571], ["H", 0.5, 0.8333, 0.2571], ["H", 0.6667, 0.6667, 0.2571], ["H", 0.6667, 0.1667, 0.2571], ["H", 0.8333, 0.5, 0.2571], ["H", 0.0, 0.8333, 0.2571], ["H", 1.0, 0.3333, 0.2571], ["N", 0.0527, 0.5435, 0.6385], ["Y", 0.4584, 0.5396, 0.6809], ["O", 0.1054, 0.469, 0.8649], ["O", 0.7518, 0.3192, 0.7299], ["O", 0.8498, 0.7123, 0.9644], ["O", 0.4137, 0.7444, 0.7476], ["Si", 0.0224, 0.6671, 0.6522], ["O", 0.3842, 0.111, 0.7908], ["N", 0.5441, 0.1259, 0.9122], ["N", 0.6693, 0.3118, 0.9593], ["Si", 0.0262, 0.998, 0.8328], ["O", 0.1317, 0.9591, 0.8518], ["Y", 0.0532, 0.7607, 0.8835], ["O", 0.6862, 0.9838, 0.8158], ["O", 0.9586, 0.9203, 0.8027], ["Si", 0.774, 0.2182, 0.7517], ["Si", 0.7242, 0.4758, 0.6608], ["O", 0.8931, 0.1225, 0.6375], ["Si", 0.9861, 0.8443, 0.9471], ["Y", 0.3276, 0.5401, 0.7605], ["Y", 0.4983, 0.6504, 0.9334], ["O", 0.4675, 0.2529, 0.7195], ["O", 0.2285, 0.9694, 0.902], ["O", 0.1216, 0.8325, 0.641], ["O", 0.5044, 0.6355, 0.7946], ["O", 0.2909, 0.6017, 0.6681], ["O", 0.2431, 0.2316, 0.7498], ["N", 0.4504, 0.4805, 0.7317], ["O", 0.0577, 0.8248, 0.7539], ["Si", 0.8385, 0.0054, 0.7241], ["O", 0.5434, 0.5189, 0.9599], ["N", 0.3069, 0.6413, 0.9563], ["O", 0.6533, 0.0556, 0.6635], ["O", 0.8652, 0.2321, 0.8437], ["Y", 0.896, 0.3382, 0.8889], ["O", 0.7872, 0.6588, 0.7791], ["Y", 0.3105, 0.8771, 0.9328], ["Si", 0.5517, 0.185, 0.7855], ["Si", 0.759, 0.5147, 0.8798], ["O", 0.8734, 0.6086, 0.7321], ["N", 0.4059, 0.1659, 0.8635], ["O", 0.7834, 0.3878, 0.6773], ["Si", 0.2247, 0.9898, 0.6589], ["N", 0.5084, 0.0105, 0.9606], ["Y", 0.7725, 0.4951, 0.8157], ["O", 0.6482, 0.8385, 0.9593], ["O", 0.5725, 0.4779, 0.8268], ["O", 0.2413, 0.1092, 0.6362], ["Si", 0.2177, 0.5712, 0.8897], ["Si", 0.1452, 0.4765, 0.6559], ["O", 0.6255, 0.3658, 0.6369], ["Si", 0.0231, 0.4637, 0.7758], ["Y", 0.5792, 0.165, 0.6936], ["Y", 0.1366, 0.0351, 0.7707], ["O", 0.5705, 0.7048, 0.8469], ["N", 0.9674, 0.5728, 0.7864], ["Si", 0.4935, 0.5687, 0.8262], ["N", 0.8568, 0.9937, 0.6878], ["Si", 0.7069, 0.1191, 0.8326], ["O", 0.0308, 0.681, 0.6864], ["N", 0.6988, 0.8816, 0.7428], ["Si", 0.7662, 0.0036, 0.6584], ["Y", 0.7745, 0.7933, 0.8786], ["O", 0.1511, 0.3432, 0.9593], ["Si", 0.5417, 0.8372, 0.7265], ["Y", 0.6799, 0.017, 0.9322], ["Y", 0.642, 0.4637, 0.7373], ["Y", 0.7334, 0.5176, 0.941], ["Si", 0.9315, 0.672, 0.7648], ["N", 0.8474, 0.6433, 0.8554], ["O", 0.6147, 0.8442, 0.9015], ["O", 0.3683, 0.0075, 0.6709], ["Y", 0.956, 0.8227, 0.7086], ["O", 0.1167, 0.4664, 0.9159], ["O", 0.4966, 0.5329, 0.6378], ["O", 0.0957, 0.492, 0.7445], ["N", 0.1273, 0.8322, 0.958], ["Y", 0.0684, 0.1501, 0.9253], ["O", 0.8864, 0.5342, 0.9035], ["Si", 0.5247, 0.1665, 0.9473], ["O", 0.1681, 0.3631, 0.6368], ["O", 0.9726, 0.9973, 0.7373], ["O", 0.5336, 0.7529, 0.6968], ["N", 0.2523, 0.7383, 0.8886], ["O", 0.5987, 0.0659, 0.8613], ["O", 0.1469, 0.1549, 0.8194], ["O", 0.8492, 0.1561, 0.7317], ["O", 0.1402, 0.4556, 0.7957], ["O", 0.64, 0.2059, 0.8157], ["O", 0.0548, 0.3719, 0.6822], ["O", 0.0016, 0.9948, 0.9611], ["Y", 0.9583, 0.4697, 0.7076], ["O", 0.8891, 0.1691, 0.9154], ["Si", 0.3518, 0.3068, 0.7236], ["O", 0.6177, 0.1152, 0.7645], ["Y", 0.3898, 0.2648, 0.8243], ["N", 0.9398, 0.8438, 0.9126], ["O", 0.9072, 0.9837, 0.8539], ["O", 0.1795, 0.176, 0.886], ["O", 0.6599, 0.5575, 0.8996], ["O", 0.3767, 0.163, 0.9573], ["Y", 0.7186, 0.8309, 0.7887], ["Si", 0.5552, 0.1837, 0.8781], ["Si", 0.1504, 0.4919, 0.9503], ["O", 0.6758, 0.8609, 0.6391], ["O", 0.3342, 0.4406, 0.8319], ["O", 0.2822, 0.3017, 0.6924], ["O", 0.1196, 0.9887, 0.6831], ["N", 0.3588, 0.8315, 0.6236], ["N", 0.6976, 0.3454, 0.8703], ["Si", 0.2443, 0.0773, 0.8776], ["O", 0.3704, 0.5854, 0.8916], ["O", 0.5244, 0.966, 0.7133], ["Y", 0.1018, 0.3284, 0.8323], ["O", 0.0118, 0.486, 0.963], ["Y", 0.0849, 0.1816, 0.6702], ["Y", 0.4732, 0.8146, 0.8681], ["Y", 0.4407, 0.8431, 0.6671], ["O", 0.8833, 0.3025, 0.7774], ["O", 0.6674, 0.5375, 0.6856], ["O", 0.8569, 0.6223, 0.6422], ["O", 0.6074, 0.3498, 0.7793]]}, "structure_after_r2scan": {"lattice_angstrom": [[9.567, 5.524, 0.0], [-9.567, 5.524, 0.0], [0.0, 0.0, 46.861]], "sites_fractional": [["Ga", 0.0041, 0.5021, 0.5985], ["Ga", 0.1979, 0.8342, 0.6011], ["Ga", 0.0048, 0.0002, 0.5922], ["Ga", 0.1703, 0.345, 0.5978], ["Ga", 0.3435, 0.6864, 0.5982], ["Ga", 0.3262, 0.1653, 0.5988], ["Ga", 0.4986, 0.5032, 0.6012], ["Ga", 0.6713, 0.8329, 0.5999], ["Ga", 0.4919, 0.9821, 0.5994], ["Ga", 0.6585, 0.3323, 0.5999], ["Ga", 0.8369, 0.663, 0.5982], ["Ga", 0.8398, 0.1624, 0.6007], ["N", 0.1645, 0.663, 0.5827], ["N", 0.3375, 0.0093, 0.5841], ["N", 0.1658, 0.1746, 0.5845], ["N", 0.3358, 0.5103, 0.5853], ["N", 0.5178, 0.8357, 0.5818], ["N", 0.4925, 0.3328, 0.5856], ["N", 0.6734, 0.6671, 0.5865], ["N", 0.8366, 0.9981, 0.5843], ["N", 0.666, 0.1624, 0.5896], ["N", 0.8318, 0.495, 0.5857], ["N", 0.0077, 0.8319, 0.5869], ["N", 0.9967, 0.332, 0.5855], ["Ga", 0.1667, 0.6666, 0.5426], ["Ga", 0.3335, 0.0009, 0.5433], ["Ga", 0.1684, 0.1694, 0.5425], ["Ga", 0.3346, 0.5028, 0.5439], ["Ga", 0.5018, 0.8332, 0.5421], ["Ga", 0.4985, 0.3335, 0.544], ["Ga", 0.6669, 0.6671, 0.5442], ["Ga", 0.8312, 0.999, 0.5428], ["Ga", 0.6659, 0.1653, 0.5451], ["Ga", 0.8333, 0.4989, 0.5437], ["Ga", 0.0014, 0.831, 0.5437], ["Ga", 0.9993, 0.3333, 0.5437], ["N", 0.0, 0.5, 0.5297], ["N", 0.1667, 0.8333, 0.5297], ["N", 0.0, 0.0, 0.5297], ["N", 0.1667, 0.3333, 0.5297], ["N", 0.3333, 0.6667, 0.5297], ["N", 0.3333, 0.1667, 0.5297], ["N", 0.5, 0.5, 0.5297], ["N", 0.6667, 0.8333, 0.5297], ["N", 0.5, 0.0, 0.5297], ["N", 0.6667, 0.3333, 0.5297], ["N", 0.8333, 0.6667, 0.5297], ["N", 0.8333, 0.1667, 0.5297], ["Ga", 0.0, 0.5, 0.4879], ["Ga", 0.1667, 0.8333, 0.4879], ["Ga", 0.0, 0.0, 0.4879], ["Ga", 0.1667, 0.3333, 0.4879], ["Ga", 0.3333, 0.6667, 0.4879], ["Ga", 0.3333, 0.1667, 0.4879], ["Ga", 0.5, 0.5, 0.4879], ["Ga", 0.6667, 0.8333, 0.4879], ["Ga", 0.5, 0.0, 0.4879], ["Ga", 0.6667, 0.3333, 0.4879], ["Ga", 0.8333, 0.6667, 0.4879], ["Ga", 0.8333, 0.1667, 0.4879], ["N", 0.1667, 0.6667, 0.4742], ["N", 0.3333, 1.0, 0.4742], ["N", 0.1667, 0.1667, 0.4742], ["N", 0.3333, 0.5, 0.4742], ["N", 0.5, 0.8333, 0.4742], ["N", 0.5, 0.3333, 0.4742], ["N", 0.6667, 0.6667, 0.4742], ["N", 0.8333, 1.0, 0.4742], ["N", 0.6667, 0.1667, 0.4742], ["N", 0.8333, 0.5, 0.4742], ["N", 0.0, 0.8333, 0.4742], ["N", 1.0, 0.3333, 0.4742], ["Ga", 0.1667, 0.6667, 0.4325], ["Ga", 0.3333, 1.0, 0.4325], ["Ga", 0.1667, 0.1667, 0.4325], ["Ga", 0.3333, 0.5, 0.4325], ["Ga", 0.5, 0.8333, 0.4325], ["Ga", 0.5, 0.3333, 0.4325], ["Ga", 0.6667, 0.6667, 0.4325], ["Ga", 0.8333, 1.0, 0.4325], ["Ga", 0.6667, 0.1667, 0.4325], ["Ga", 0.8333, 0.5, 0.4325], ["Ga", 0.0, 0.8333, 0.4325], ["Ga", 1.0, 0.3333, 0.4325], ["N", 0.0, 0.5, 0.4188], ["N", 0.1667, 0.8333, 0.4188], ["N", 0.0, 0.0, 0.4188], ["N", 0.1667, 0.3333, 0.4188], ["N", 0.3333, 0.6667, 0.4188], ["N", 0.3333, 0.1667, 0.4188], ["N", 0.5, 0.5, 0.4188], ["N", 0.6667, 0.8333, 0.4188], ["N", 0.5, 0.0, 0.4188], ["N", 0.6667, 0.3333, 0.4188], ["N", 0.8333, 0.6667, 0.4188], ["N", 0.8333, 0.1667, 0.4188], ["Ga", 0.0, 0.5, 0.3771], ["Ga", 0.1667, 0.8333, 0.3771], ["Ga", 0.0, 0.0, 0.3771], ["Ga", 0.1667, 0.3333, 0.3771], ["Ga", 0.3333, 0.6667, 0.3771], ["Ga", 0.3333, 0.1667, 0.3771], ["Ga", 0.5, 0.5, 0.3771], ["Ga", 0.6667, 0.8333, 0.3771], ["Ga", 0.5, 0.0, 0.3771], ["Ga", 0.6667, 0.3333, 0.3771], ["Ga", 0.8333, 0.6667, 0.3771], ["Ga", 0.8333, 0.1667, 0.3771], ["N", 0.1667, 0.6667, 0.3634], ["N", 0.3333, 1.0, 0.3634], ["N", 0.1667, 0.1667, 0.3634], ["N", 0.3333, 0.5, 0.3634], ["N", 0.5, 0.8333, 0.3634], ["N", 0.5, 0.3333, 0.3634], ["N", 0.6667, 0.6667, 0.3634], ["N", 0.8333, 1.0, 0.3634], ["N", 0.6667, 0.1667, 0.3634], ["N", 0.8333, 0.5, 0.3634], ["N", 0.0, 0.8333, 0.3634], ["N", 1.0, 0.3333, 0.3634], ["H", 0.3333, 1.0, 0.3416], ["H", 0.1667, 0.1667, 0.3416], ["H", 0.3333, 0.5, 0.3416], ["H", 0.5, 0.8333, 0.3416], ["H", 0.6667, 0.6667, 0.3416], ["H", 0.6667, 0.1667, 0.3416], ["H", 0.8333, 0.5, 0.3416], ["H", 0.0, 0.8333, 0.3416], ["H", 1.0, 0.3333, 0.3416], ["Ga", 0.9994, 0.5016, 0.0015], ["Ga", 0.1592, 0.8311, 0.9974], ["Ga", 0.0016, 0.0003, 0.0014], ["Ga", 0.1683, 0.332, 0.9996], ["Ga", 0.3299, 0.6643, 0.9971], ["Ga", 0.3401, 0.1631, 0.997], ["Ga", 0.5031, 0.4977, 0.9988], ["Ga", 0.6601, 0.8284, 0.9981], ["Ga", 0.4955, 0.9923, 0.0], ["Ga", 0.6658, 0.3276, 0.999], ["Ga", 0.8348, 0.6734, 0.0034], ["Ga", 0.8323, 0.1676, 0.0084], ["N", 0.1667, 0.6685, 0.0134], ["N", 0.3288, 0.9954, 0.0134], ["N", 0.1719, 0.1674, 0.0119], ["N", 0.3345, 0.4983, 0.0125], ["N", 0.4955, 0.8265, 0.0135], ["N", 0.5, 0.3309, 0.0133], ["N", 0.6644, 0.6675, 0.0142], ["N", 0.831, 0.9976, 0.0131], ["N", 0.6639, 0.1628, 0.0153], ["N", 0.8311, 0.5, 0.0133], ["N", 0.001, 0.8369, 0.0156], ["N", 0.0022, 0.3328, 0.0148], ["Ga", 0.1684, 0.6688, 0.0547], ["Ga", 0.3319, 0.9993, 0.0545], ["Ga", 0.1692, 0.1676, 0.0546], ["Ga", 0.3345, 0.501, 0.0544], ["Ga", 0.4987, 0.8319, 0.0548], ["Ga", 0.4992, 0.3329, 0.0546], ["Ga", 0.6653, 0.6665, 0.0554], ["Ga", 0.8324, 0.997, 0.0559], ["Ga", 0.6638, 0.1662, 0.0565], ["Ga", 0.8325, 0.4995, 0.0553], ["Ga", 0.0016, 0.8337, 0.0562], ["Ga", 0.0026, 0.3353, 0.0565], ["N", 0.0, 0.5, 0.0691], ["N", 0.1667, 0.8333, 0.0691], ["N", 0.0, 0.0, 0.0691], ["N", 0.1667, 0.3333, 0.0691], ["N", 0.3333, 0.6667, 0.0691], ["N", 0.3333, 0.1667, 0.0691], ["N", 0.5, 0.5, 0.0691], ["N", 0.6667, 0.8333, 0.0691], ["N", 0.5, 0.0, 0.0691], ["N", 0.6667, 0.3333, 0.0691], ["N", 0.8333, 0.6667, 0.0691], ["N", 0.8333, 0.1667, 0.0691], ["Ga", 0.0, 0.5, 0.1108], ["Ga", 0.1667, 0.8333, 0.1108], ["Ga", 0.0, 0.0, 0.1108], ["Ga", 0.1667, 0.3333, 0.1108], ["Ga", 0.3333, 0.6667, 0.1108], ["Ga", 0.3333, 0.1667, 0.1108], ["Ga", 0.5, 0.5, 0.1108], ["Ga", 0.6667, 0.8333, 0.1108], ["Ga", 0.5, 0.0, 0.1108], ["Ga", 0.6667, 0.3333, 0.1108], ["Ga", 0.8333, 0.6667, 0.1108], ["Ga", 0.8333, 0.1667, 0.1108], ["N", 0.1667, 0.6667, 0.1245], ["N", 0.3333, 1.0, 0.1245], ["N", 0.1667, 0.1667, 0.1245], ["N", 0.3333, 0.5, 0.1245], ["N", 0.5, 0.8333, 0.1245], ["N", 0.5, 0.3333, 0.1245], ["N", 0.6667, 0.6667, 0.1245], ["N", 0.8333, 1.0, 0.1245], ["N", 0.6667, 0.1667, 0.1245], ["N", 0.8333, 0.5, 0.1245], ["N", 0.0, 0.8333, 0.1245], ["N", 1.0, 0.3333, 0.1245], ["Ga", 0.1667, 0.6667, 0.1663], ["Ga", 0.3333, 1.0, 0.1663], ["Ga", 0.1667, 0.1667, 0.1663], ["Ga", 0.3333, 0.5, 0.1663], ["Ga", 0.5, 0.8333, 0.1663], ["Ga", 0.5, 0.3333, 0.1663], ["Ga", 0.6667, 0.6667, 0.1663], ["Ga", 0.8333, 1.0, 0.1663], ["Ga", 0.6667, 0.1667, 0.1663], ["Ga", 0.8333, 0.5, 0.1663], ["Ga", 0.0, 0.8333, 0.1663], ["Ga", 1.0, 0.3333, 0.1663], ["N", 0.0, 0.5, 0.1799], ["N", 0.1667, 0.8333, 0.1799], ["N", 0.0, 0.0, 0.1799], ["N", 0.1667, 0.3333, 0.1799], ["N", 0.3333, 0.6667, 0.1799], ["N", 0.3333, 0.1667, 0.1799], ["N", 0.5, 0.5, 0.1799], ["N", 0.6667, 0.8333, 0.1799], ["N", 0.5, 0.0, 0.1799], ["N", 0.6667, 0.3333, 0.1799], ["N", 0.8333, 0.6667, 0.1799], ["N", 0.8333, 0.1667, 0.1799], ["Ga", 0.0, 0.5, 0.2217], ["Ga", 0.1667, 0.8333, 0.2217], ["Ga", 0.0, 0.0, 0.2217], ["Ga", 0.1667, 0.3333, 0.2217], ["Ga", 0.3333, 0.6667, 0.2217], ["Ga", 0.3333, 0.1667, 0.2217], ["Ga", 0.5, 0.5, 0.2217], ["Ga", 0.6667, 0.8333, 0.2217], ["Ga", 0.5, 0.0, 0.2217], ["Ga", 0.6667, 0.3333, 0.2217], ["Ga", 0.8333, 0.6667, 0.2217], ["Ga", 0.8333, 0.1667, 0.2217], ["N", 0.1667, 0.6667, 0.2354], ["N", 0.3333, 1.0, 0.2354], ["N", 0.1667, 0.1667, 0.2354], ["N", 0.3333, 0.5, 0.2354], ["N", 0.5, 0.8333, 0.2354], ["N", 0.5, 0.3333, 0.2354], ["N", 0.6667, 0.6667, 0.2354], ["N", 0.8333, 1.0, 0.2354], ["N", 0.6667, 0.1667, 0.2354], ["N", 0.8333, 0.5, 0.2354], ["N", 0.0, 0.8333, 0.2354], ["N", 1.0, 0.3333, 0.2354], ["H", 0.3333, 1.0, 0.2571], ["H", 0.1667, 0.1667, 0.2571], ["H", 0.3333, 0.5, 0.2571], ["H", 0.5, 0.8333, 0.2571], ["H", 0.6667, 0.6667, 0.2571], ["H", 0.6667, 0.1667, 0.2571], ["H", 0.8333, 0.5, 0.2571], ["H", 0.0, 0.8333, 0.2571], ["H", 1.0, 0.3333, 0.2571], ["N", 0.05, 0.5457, 0.6385], ["Y", 0.4566, 0.5441, 0.6812], ["O", 0.0981, 0.4674, 0.8653], ["O", 0.7465, 0.3217, 0.7305], ["O", 0.8458, 0.7062, 0.9641], ["O", 0.409, 0.7448, 0.7475], ["Si", 0.0194, 0.6689, 0.6524], ["O", 0.3788, 0.1124, 0.7911], ["N", 0.5359, 0.1188, 0.9125], ["N", 0.6659, 0.3062, 0.9593], ["Si", 0.021, 0.9973, 0.833], ["O", 0.1254, 0.9565, 0.8518], ["Y", 0.0472, 0.7582, 0.8836], ["O", 0.6835, 0.9871, 0.8158], ["O", 0.9542, 0.9219, 0.8026], ["Si", 0.769, 0.2216, 0.7525], ["Si", 0.7206, 0.479, 0.6608], ["O", 0.8885, 0.1257, 0.6378], ["Si", 0.9805, 0.8407, 0.9471], ["Y", 0.3228, 0.5414, 0.761], ["Y", 0.4942, 0.6437, 0.9325], ["O", 0.4632, 0.2567, 0.7197], ["O", 0.2207, 0.9676, 0.9023], ["O", 0.1197, 0.8339, 0.641], ["O", 0.5005, 0.6367, 0.7944], ["O", 0.2862, 0.6037, 0.6686], ["O", 0.2404, 0.2376, 0.7505], ["N", 0.4482, 0.4853, 0.7319], ["O", 0.052, 0.829, 0.7541], ["Si", 0.8347, 0.0102, 0.7244], ["O", 0.5379, 0.5134, 0.9599], ["N", 0.3041, 0.6354, 0.9563], ["O", 0.6456, 0.0565, 0.6631], ["O", 0.8601, 0.2334, 0.8443], ["Y", 0.891, 0.336, 0.8898], ["O", 0.7814, 0.6605, 0.7791], ["Y", 0.3047, 0.8742, 0.9324], ["Si", 0.5464, 0.1861, 0.786], ["Si", 0.7532, 0.513, 0.8804], ["O", 0.8699, 0.6114, 0.7325], ["N", 0.4001, 0.1616, 0.8634], ["O", 0.7776, 0.3896, 0.6775], ["Si", 0.2199, 0.9914, 0.6588], ["N", 0.5031, 0.0044, 0.9607], ["Y", 0.7686, 0.4955, 0.8162], ["O", 0.6434, 0.8314, 0.9592], ["O", 0.5677, 0.4787, 0.8271], ["O", 0.2403, 0.1097, 0.6356], ["Si", 0.2122, 0.5687, 0.8898], ["Si", 0.1413, 0.4786, 0.6563], ["O", 0.6239, 0.3712, 0.6365], ["Si", 0.0181, 0.4683, 0.7765], ["Y", 0.5739, 0.1663, 0.6944], ["Y", 0.1337, 0.0394, 0.7709], ["O", 0.5639, 0.7049, 0.8469], ["N", 0.9643, 0.5787, 0.787], ["Si", 0.4883, 0.5691, 0.826], ["N", 0.8509, 0.9999, 0.6881], ["Si", 0.7024, 0.1205, 0.833], ["O", 0.0269, 0.683, 0.6864], ["N", 0.6955, 0.8856, 0.7429], ["Si", 0.7604, 0.0064, 0.6585], ["Y", 0.7668, 0.7904, 0.8784], ["O", 0.147, 0.3375, 0.9592], ["Si", 0.5382, 0.8395, 0.7268], ["Y", 0.6738, 0.0095, 0.9322], ["Y", 0.6381, 0.4665, 0.7383], ["Y", 0.7258, 0.5109, 0.9412], ["Si", 0.9272, 0.676, 0.7652], ["N", 0.8411, 0.6416, 0.856], ["O", 0.606, 0.8392, 0.9014], ["O", 0.3619, 0.0085, 0.6715], ["Y", 0.9528, 0.8259, 0.7093], ["O", 0.1121, 0.4634, 0.916], ["O", 0.4916, 0.5364, 0.6378], ["O", 0.0886, 0.4948, 0.7451], ["N", 0.1227, 0.8296, 0.9578], ["Y", 0.0578, 0.1349, 0.9242], ["O", 0.8805, 0.533, 0.9041], ["Si", 0.5202, 0.1607, 0.9476], ["O", 0.1638, 0.3651, 0.6372], ["O", 0.971, 0.0033, 0.7368], ["O", 0.5311, 0.7571, 0.6968], ["N", 0.247, 0.7362, 0.8887], ["O", 0.5941, 0.0648, 0.8616], ["O", 0.1414, 0.155, 0.82], ["O", 0.8466, 0.1607, 0.733], ["O", 0.1344, 0.4591, 0.7963], ["O", 0.6344, 0.2069, 0.8163], ["O", 0.0498, 0.3751, 0.6825], ["O", 0.995, 0.9895, 0.9617], ["Y", 0.9526, 0.472, 0.7082], ["O", 0.8824, 0.1635, 0.9158], ["Si", 0.3487, 0.3118, 0.7241], ["O", 0.6124, 0.117, 0.7649], ["Y", 0.3853, 0.2656, 0.8248], ["N", 0.9361, 0.8477, 0.9127], ["O", 0.9004, 0.9799, 0.8539], ["O", 0.1744, 0.1743, 0.8853], ["O", 0.6543, 0.5569, 0.9002], ["O", 0.3739, 0.1595, 0.9577], ["Y", 0.7138, 0.8328, 0.7888], ["Si", 0.549, 0.1809, 0.8785], ["Si", 0.1472, 0.4862, 0.9503], ["O", 0.6752, 0.8635, 0.6391], ["O", 0.3287, 0.4414, 0.8313], ["O", 0.2772, 0.3042, 0.693], ["O", 0.1118, 0.9895, 0.6823], ["N", 0.3563, 0.8326, 0.6237], ["N", 0.6909, 0.3433, 0.8715], ["Si", 0.2386, 0.0743, 0.8774], ["O", 0.3642, 0.5815, 0.8912], ["O", 0.5201, 0.9683, 0.7137], ["Y", 0.0962, 0.3291, 0.8324], ["O", 0.0089, 0.4808, 0.9632], ["Y", 0.0786, 0.1852, 0.6713], ["Y", 0.4658, 0.8137, 0.8679], ["Y", 0.434, 0.845, 0.668], ["O", 0.8763, 0.308, 0.7784], ["O", 0.6656, 0.5429, 0.6854], ["O", 0.8549, 0.6248, 0.642], ["O", 0.6022, 0.3507, 0.7798]]}, "definitions": "The barrier for holes is the channel's valence edge less the insulator's, and that for electrons is the insulator's conduction edge less the channel's. By our own rule, the glass's valence edge passes over one filled level for every 20 anions, which in oxides usually puts it 0.2 to 0.7 eV under the highest, and with nitrogen can put it further. Its conduction edge passes over up to as many empty levels that are spread over fewer than ten atoms.", "run_times": ["r²SCAN and HSE06 on the channel's crystal (4 atoms): 11 s on 16 vCPUs (Intel Xeon).", "melt, quench and vibrations of the glass with PET-MAD, 6 runs (109 atoms): 2,587 to 2,685 s each on 4 vCPUs (AMD EPYC).", "r²SCAN relaxation of the glass in the DFT code, 6 runs (109 atoms): 189 to 656 s each on 16 vCPUs (AMD EPYC, Intel Xeon).", "levels of the glass in the DFT code, once with HSE06 and twice with dielectric-dependent PBE0, 6 runs (109 atoms): 185 to 458 s each on 16 vCPUs (AMD EPYC, Intel Xeon).", "melt and quench of the insulator on the channel with PET-MAD, 10 runs (290 atoms): 515 to 1,309 s each on 16 vCPUs (AMD EPYC, Intel Xeon).", "r²SCAN relaxation of the stack in the DFT code, 10 runs (380 atoms): 446 to 1,034 s each on 16 vCPUs (Intel Xeon)."]}